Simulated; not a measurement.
{"material": "amorphous SiO₂/largely crystalline HfO₂ with an oxide layer of 50% Ca and 50% Sc", "family": "dipole layers between amorphous silica and largely crystalline hafnia", "design": {"dopant": "Sc", "codopant": "Ca", "share": 50}, "added_cations_1e14_per_cm2": {"Ca": 3.63, "Sc": 3.63}, "method": "Learned potentials made this structure. NEP89 quenched the two films, and PET-MAD relaxed them, and then, with every mass set to 25 u, melted the middle of the stack at 5000 K, held it at 3200 K for 4.5 ps, cooled it to 1400 K in 9 ps and then to 100 K, and relaxed it. r²SCAN at 500 eV (PAW, Γ point, dipole correction) then relaxed it for up to 12 steps, towards 0.12 eV/Å. Atoms tagged 0 stayed where the potentials put them, and those tagged 2 moved as one body. The undoped stacks' and crystalline oxides' values were calculated beforehand in the DFT code, with the same PAW files. A threshold shift is the vacuum step of a blank, which is the same stack with a layer of HfO₂, less this stack's.", "check_against_measurements": "This method missed its check: for six elements, differences between mean shifts were 0.32 V off, where 0.25 was allowed and predicting no change gives 0.44. That supports a large change's direction, and not its size. The other quantities are unchecked. No measured shift was compared for Ca. Measured with Sc alone, in other stacks: −0.05 V for a whole film of its oxide, with fixed charge taken out (Adachi et al., ECS Transactions 11(4), 157, 2007).", "limits": "There is no silicon channel, gate metal or fixed charge, and the layer was put at the interface by hand. The potentials have no explicit long-range electrostatics. PET-MAD's energies favour large dipoles more than r²SCAN's do, so it probably exaggerates differences between layers. The slab's free faces can set its gap. The melt's height is fixed by an assumed volume for each oxide, which the added thickness mostly repeats.", "note": "This is one small glass. Its step scatters from glass to glass by 0.6 to 1.2 V, depending on the layer, so only the mean of many is a prediction. A state's shares are as the DFT code divides it among the atoms, and another division would give other shares.", "zero_of_the_shifts": "The blank only adds HfO₂ to HfO₂, which should shift nothing, yet its vacuum step lies 0.26 ± 0.05 V from that of the stack with no layer, for an unknown cause. So the zero of these shifts is unsure by about that much, and those from the blank were mostly more negative than the measured ones.", "threshold_shift_of_all_cells_V": {"mean": -0.496, "standard_error": 0.076, "cells": 128, "mean_from_the_stack_with_no_layer": -0.231}, "r2SCAN": {"vacuum_step_hafnia_less_silica_eV": -1.776, "slab_gap_eV": 3.963, "highest_filled_state_shares": {"Si": 0.02, "O": 0.94, "Hf": 0.01, "Sc": 0.03, "Ca": 0.0}, "lowest_empty_state_shares": {"Si": 0.0, "O": 0.44, "Hf": 0.53, "Sc": 0.01, "Ca": 0.02}, "threshold_shift_V": -0.156, "largest_force_left_eV_per_angstrom": 0.313, "dopants": {"Ca": {"effective_coordination_number": 4.93, "oxygen_bond_angstrom": 2.359, "share_of_its_oxygens_on_Si": 0.22, "share_of_its_oxygens_on_Hf": 0.94}, "Sc": {"effective_coordination_number": 4.54, "oxygen_bond_angstrom": 2.041, "share_of_its_oxygens_on_Si": 0.62, "share_of_its_oxygens_on_Hf": 0.5}}, "Si_O_Si_bridges": 39, "oxygens_on_one_Si": 18, "O_O_bonds": 0}, "structure_from_the_learned_potentials": {"cell_angstrom": [10.5, 10.5, 29.0], "elements": "Si O O O O Si Si O O O Si O Si O O Si Si O Si Si O O O O O O O Si O O Si O O O O O O O Si O Si Si O O Si O Si O O O O Si O O O O Si O O O Si O O Si O O Si O O Si Si Si O Hf Hf O O O O O O O O Hf O Hf O O O O O Hf O Hf O Hf O O O O O Hf Hf O O Hf Hf O O O O O Hf Hf O O O O Hf Hf O O O O Hf Hf O O O O Hf Hf O O Hf Hf O Hf Hf O O O Hf O Sc O O O Ca O Sc O O Ca O Ca Sc Sc O O O Ca", "tags": "000001011011011100101010101100101100001101100101011011011110000110100100221222121111112221212121122121112212111222111122122112111222222112212211111111111111111111", "positions_angstrom": [[2.89, 8.423, 5.977], [7.888, 6.806, 6.325], [8.286, 2.009, 7.304], [9.665, 8.575, 5.829], [4.387, 8.602, 5.402], [9.372, 2.753, 11.643], [6.776, 9.222, 8.859], [4.284, 4.022, 9.528], [0.812, 5.43, 13.248], [8.072, 8.752, 7.995], [10.131, 0.143, 16.278], [9.273, 7.056, 10.725], [1.938, 3.24, 7.044], [10.324, 9.679, 10.453], [7.522, 6.387, 16.277], [8.624, 5.632, 10.13], [1.843, 8.073, 8.518], [3.144, 2.26, 6.565], [9.583, 8.576, 11.397], [1.388, 6.0, 6.519], [5.306, 1.963, 10.766], [4.971, 0.527, 5.812], [3.975, 9.233, 11.519], [1.742, 9.541, 5.62], [9.155, 4.169, 10.8], [8.966, 5.626, 8.514], [7.029, 5.658, 10.519], [6.813, 6.511, 14.827], [0.643, 9.047, 7.977], [0.4, 2.81, 6.74], [0.544, 0.583, 10.062], [2.182, 4.626, 6.281], [4.395, 6.754, 10.357], [10.032, 3.048, 13.103], [7.006, 9.18, 5.567], [5.868, 2.868, 6.256], [1.496, 6.551, 8.05], [10.315, 5.756, 6.222], [3.356, 7.803, 11.056], [6.489, 8.036, 9.849], [8.16, 8.385, 6.4], [7.344, 0.247, 11.433], [8.125, 1.698, 11.611], [10.125, 0.452, 6.349], [8.85, 5.644, 6.89], [2.658, 2.725, 11.097], [0.329, 9.528, 6.439], [2.1, 8.061, 10.085], [4.987, 1.571, 8.316], [0.199, 1.788, 11.204], [2.818, 7.068, 12.43], [9.874, 1.693, 7.321], [2.12, 0.404, 9.97], [6.253, 0.099, 12.668], [2.157, 7.042, 5.542], [5.876, 7.331, 12.339], [5.978, 6.87, 10.814], [2.04, 5.134, 10.814], [6.998, 0.016, 9.844], [5.635, 9.435, 7.732], [4.702, 1.822, 6.723], [6.578, 3.609, 8.618], [3.113, 8.473, 7.594], [2.168, 5.59, 12.39], [9.114, 9.351, 16.06], [1.97, 3.516, 8.629], [2.744, 3.9, 9.986], [10.328, 1.296, 8.806], [8.047, 4.34, 6.426], [5.364, 2.788, 9.39], [7.188, 3.207, 7.148], [5.518, 9.542, 6.118], [3.542, 2.014, 21.77], [0.042, 0.544, 23.164], [8.974, 7.463, 17.144], [7.038, 2.014, 21.775], [5.287, 4.501, 23.54], [5.293, 6.942, 23.591], [5.222, 0.405, 19.1], [5.294, 9.751, 23.537], [7.066, 8.269, 18.073], [5.42, 8.41, 20.021], [2.724, 5.272, 16.066], [3.525, 9.64, 19.406], [1.958, 0.516, 19.583], [8.779, 2.191, 18.111], [0.039, 4.542, 21.583], [0.036, 7.265, 21.778], [0.047, 9.793, 21.579], [8.72, 8.603, 20.028], [1.795, 9.748, 23.534], [1.569, 2.687, 12.847], [3.539, 4.542, 21.585], [1.885, 2.076, 18.374], [0.04, 2.016, 21.777], [6.972, 9.822, 19.448], [1.816, 8.569, 19.972], [3.54, 7.263, 21.781], [8.788, 4.501, 23.539], [8.546, 0.5, 19.13], [7.044, 7.261, 21.772], [10.465, 4.688, 19.427], [3.954, 4.307, 14.961], [10.322, 6.59, 15.868], [1.794, 1.69, 23.587], [3.543, 0.544, 23.162], [2.807, 0.77, 15.124], [8.786, 6.946, 23.598], [6.226, 8.107, 14.859], [9.093, 1.404, 16.05], [8.967, 3.225, 19.845], [3.546, 9.788, 21.58], [7.04, 5.795, 23.167], [8.788, 3.131, 22.066], [3.105, 0.81, 17.13], [10.368, 8.275, 12.758], [1.393, 5.791, 18.737], [0.122, 3.34, 17.749], [7.039, 0.546, 23.166], [8.79, 8.381, 22.063], [3.687, 8.533, 17.749], [1.788, 4.498, 23.539], [8.794, 9.754, 23.531], [1.935, 2.735, 14.846], [5.131, 1.808, 17.41], [1.79, 8.379, 22.063], [8.821, 6.042, 18.795], [0.184, 0.607, 17.801], [5.527, 5.487, 14.765], [5.288, 1.694, 23.593], [5.289, 3.133, 22.065], [5.293, 8.379, 22.064], [1.784, 6.94, 23.593], [7.041, 9.791, 21.582], [0.035, 5.794, 23.169], [6.967, 6.702, 19.514], [1.589, 3.335, 19.946], [1.791, 3.132, 22.063], [3.537, 5.793, 23.17], [6.918, 2.617, 17.704], [8.788, 1.694, 23.592], [7.041, 4.539, 21.584], [0.108, 9.698, 19.439], [3.706, 2.982, 18.321], [5.146, 8.938, 16.416], [6.043, 0.146, 16.52], [8.258, 9.438, 11.843], [3.08, 4.403, 13.102], [0.612, 4.387, 15.7], [4.001, 9.637, 14.816], [9.896, 6.762, 13.856], [4.534, 2.449, 15.525], [0.082, 8.399, 17.997], [1.848, 7.237, 17.146], [5.57, 5.595, 19.114], [7.536, 0.149, 14.864], [3.642, 0.833, 11.155], [5.183, 8.949, 13.193], [2.655, 1.013, 13.012], [8.011, 6.309, 13.76], [0.96, 0.031, 15.364], [3.436, 5.009, 19.317]]}, "structure_after_r2SCAN": {"cell_angstrom": [10.5, 10.5, 29.0], "elements": "Si O O O O Si Si O O O Si O Si O O Si Si O Si Si O O O O O O O Si O O Si O O O O O O O Si O Si Si O O Si O Si O O O O Si O O O O Si O O O Si O O Si O O Si O O Si Si Si O Hf Hf O O O O O O O O Hf O Hf O O O O O Hf O Hf O Hf O O O O O Hf Hf O O Hf Hf O O O O O Hf Hf O O O O Hf Hf O O O O Hf Hf O O O O Hf Hf O O Hf Hf O Hf Hf O O O Hf O Sc O O O Ca O Sc O O Ca O Ca Sc Sc O O O Ca", "tags": "000001011011011100101010101100101100001101100101011011011110000110100100221222121111112221212121122121112212111222111122122112111222222112212211111111111111111111", "positions_angstrom": [[2.89, 8.423, 5.977], [7.888, 6.806, 6.325], [8.286, 2.009, 7.304], [9.665, 8.575, 5.829], [4.387, 8.602, 5.402], [9.41, 2.72, 11.615], [6.776, 9.222, 8.859], [4.306, 4.011, 9.5], [1.015, 5.248, 13.145], [8.072, 8.752, 7.995], [10.088, 0.333, 15.77], [9.292, 6.958, 10.783], [1.938, 3.24, 7.044], [10.332, 9.672, 10.398], [7.743, 6.181, 16.078], [8.613, 5.578, 10.106], [1.843, 8.073, 8.518], [3.144, 2.26, 6.565], [9.615, 8.555, 11.33], [1.388, 6.0, 6.519], [5.32, 1.974, 10.768], [4.971, 0.527, 5.812], [4.06, 9.237, 11.496], [1.742, 9.541, 5.62], [9.163, 4.127, 10.764], [8.966, 5.626, 8.514], [7.013, 5.598, 10.425], [6.893, 6.201, 14.702], [0.643, 9.047, 7.977], [0.4, 2.81, 6.74], [0.565, 0.58, 10.044], [2.182, 4.626, 6.281], [4.389, 6.786, 10.233], [10.057, 3.089, 13.056], [7.006, 9.18, 5.567], [5.868, 2.868, 6.256], [1.496, 6.551, 8.05], [10.315, 5.756, 6.222], [3.399, 7.827, 11.019], [6.531, 8.018, 9.835], [8.16, 8.385, 6.4], [7.398, 0.206, 11.422], [8.169, 1.659, 11.613], [10.125, 0.452, 6.349], [8.85, 5.644, 6.89], [2.631, 2.754, 11.092], [0.329, 9.528, 6.439], [2.106, 8.086, 10.09], [4.987, 1.571, 8.316], [0.228, 1.759, 11.202], [2.925, 7.077, 12.42], [9.874, 1.693, 7.321], [2.141, 0.403, 9.936], [6.34, 0.089, 12.678], [2.157, 7.042, 5.542], [5.861, 7.184, 12.249], [5.966, 6.809, 10.71], [2.184, 5.189, 10.776], [6.994, 0.018, 9.84], [5.635, 9.435, 7.732], [4.702, 1.822, 6.723], [6.578, 3.609, 8.618], [3.113, 8.473, 7.594], [2.404, 5.556, 12.358], [8.984, 9.622, 15.658], [1.97, 3.516, 8.629], [2.774, 3.903, 9.961], [10.328, 1.296, 8.806], [8.047, 4.34, 6.426], [5.38, 2.781, 9.383], [7.188, 3.207, 7.148], [5.518, 9.542, 6.118], [3.543, 2.32, 21.195], [0.042, 0.85, 22.588], [9.004, 7.678, 16.647], [7.038, 2.32, 21.199], [5.287, 4.808, 22.965], [5.293, 7.249, 23.016], [5.164, 0.814, 18.965], [5.294, 10.057, 22.961], [7.099, 8.294, 17.513], [5.541, 8.632, 19.437], [2.974, 5.607, 15.721], [3.378, 10.057, 18.845], [1.782, 0.893, 19.183], [8.813, 2.397, 17.605], [0.039, 4.848, 21.008], [0.037, 7.571, 21.202], [0.048, 10.099, 21.004], [8.692, 8.885, 19.438], [1.795, 10.054, 22.959], [1.588, 2.8, 12.871], [3.54, 4.849, 21.009], [1.807, 2.335, 17.842], [0.04, 2.323, 21.202], [6.929, 10.053, 18.776], [1.784, 8.889, 19.414], [3.541, 7.569, 21.205], [8.788, 4.808, 22.963], [8.554, 0.767, 18.682], [7.045, 7.567, 21.196], [10.417, 4.971, 18.888], [4.017, 4.168, 14.991], [10.336, 6.83, 15.333], [1.795, 1.996, 23.011], [3.543, 0.85, 22.586], [3.004, 0.721, 14.923], [8.786, 7.252, 23.023], [6.107, 7.695, 14.765], [9.131, 1.654, 15.537], [8.927, 3.528, 19.287], [3.547, 10.094, 21.004], [7.041, 6.101, 22.592], [8.789, 3.438, 21.49], [3.163, 0.804, 17.046], [10.452, 8.23, 12.645], [1.26, 5.948, 17.856], [0.088, 3.525, 17.292], [7.04, 0.852, 22.59], [8.79, 8.688, 21.487], [3.676, 8.644, 17.41], [1.788, 4.804, 22.964], [8.794, 10.06, 22.956], [2.1, 2.839, 14.886], [5.124, 1.898, 17.223], [1.79, 8.685, 21.487], [8.905, 6.321, 18.438], [0.125, 0.869, 17.303], [5.751, 5.027, 14.718], [5.288, 2.001, 23.018], [5.29, 3.44, 21.49], [5.294, 8.686, 21.489], [1.784, 7.246, 23.017], [7.041, 10.097, 21.007], [0.036, 6.1, 22.593], [6.966, 6.86, 19.042], [1.685, 3.668, 19.35], [1.791, 3.438, 21.488], [3.538, 6.099, 22.595], [6.938, 2.669, 17.036], [8.788, 2.0, 23.017], [7.042, 4.845, 21.008], [0.004, 9.966, 18.903], [3.652, 3.335, 17.396], [5.313, 8.732, 16.309], [6.13, 0.049, 16.744], [8.257, 9.347, 11.747], [3.315, 4.376, 13.058], [0.86, 4.808, 15.611], [4.229, 9.649, 14.711], [9.878, 6.54, 13.384], [4.714, 2.051, 15.186], [0.092, 8.63, 17.474], [1.855, 7.636, 16.479], [5.548, 5.784, 18.574], [7.11, 0.985, 14.811], [3.649, 0.848, 11.12], [5.356, 8.828, 13.127], [2.696, 1.086, 12.957], [7.996, 6.09, 13.525], [1.035, 0.108, 15.055], [3.376, 5.34, 18.606]]}, "run_times": ["melt and quench of 2 cells with the learned potential PET-MAD, 64 runs (162 atoms): 2,606 to 8,072 s each on 4 vCPUs (AMD EPYC, Intel Xeon).", "r²SCAN relaxation, 128 runs (162 atoms): 84 to 991 s each on 16 vCPUs (AMD EPYC, Intel Xeon).", "HSE06 single point, 4 runs (162 atoms): 425 to 813 s each on 16 vCPUs (AMD EPYC, Intel Xeon)."]}